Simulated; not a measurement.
{"formula": "Au2TeS", "space_group": "Cm", "property": "Seebeck coefficient against doping and temperature", "of": {"carriers": "electrons"}, "method": {"name": "Boltzmann equation at a constant relaxation time, on HSE06's bands with spin–orbit coupling, as our own script fitted them to its levels and r²SCAN's", "program": "The DFT code and BoltzTraP2 26.3.1", "known_error": "In our tests on five undoped semimetals at 300 K, it had the wrong sign in two, and missed the measured coefficients by 8 to 79 μV/K, while it gave another, Fe₂VAl, a false gap of about 1 eV. In later tests with the DFT code on ScAs and WSi₂, whose bands overlap by over 1 eV, it had the right signs, and missed their small coefficients by up to 7 μV/K. Our only test on a doped crystal whose bands overlap by over 0.1 eV in r²SCAN was Cu₃SbSe₄, which is really a semiconductor, and there it missed measured coefficients by up to 370 μV/K."}, "notes": ["BoltzTraP2 interpolated the bands from 642 k-points that symmetry leaves distinct, and misses further points near the edges by about 2 meV.", "Each mass is that of one parabolic band with as many electrons and the same conductivity or Seebeck coefficient. Those are of the electrons alone, and count the undoped crystal's own among them.", "The values without an axis are for grains of all orientations side by side. In so low a symmetry the axes are the conductivity's principal ones, which are found anew at each doping and temperature.", "While one sign of carrier conducts, the coefficient depends on how the relaxation time changes with energy, and not on its length. The second set of values has scattering in proportion to the density of states, which in doped crystals missed measurements by more, nearly always falling short, and sometimes had the wrong sign. Among undoped semimetals it had the measured sign in CoSi, NbP, NbAs, TaAs and ScAs, but on r²SCAN's bands not in Fe₂VAl.", "Doping only moves the Fermi level in the static crystal's bands, which is crude at 10²¹ per cm³. Phonon drag and polarons are left out, and whether the crystal can be so doped or so heated isn't calculated."], "caution": "Some of these results are doubtful; see the notes after them.", "structure": {"cell": {"a": 8.349, "b": 3.752, "c": 6.425, "beta": 106.37}, "sites": [["Au", "2a", 0, 0, 0], ["Au", "2a", 0.5007, 0, 0.5346], ["Te", "2a", 0.6725, 0, 0.2565], ["S", "2a", 0.3514, 0, 0.7906]], "relaxed_in": "r²SCAN+rVV10", "starting_structure": "a calculated one from the Open Quantum Materials Database"}, "values": {"net_doping_per_cm3": [1e+18, 1e+19, 1e+20, 1e+21], "seebeck_coefficient_microvolt_per_K": {"300 K": [-21, -35, -65, -18], "600 K": [-28, -38, -94, -38], "900 K": [-32, -38, -87, -59]}, "seebeck_coefficient_with_scattering_by_density_of_states_microvolt_per_K": {"300 K": [-73, -72, -20, -1], "600 K": [-68, -68, -54, -3], "900 K": [-66, -66, -66, -9]}, "seebeck_coefficient_by_axis_microvolt_per_K": {"best conducting": {"300 K": [-11, -24, -65, -18], "600 K": [-21, -32, -100, -37], "900 K": [-26, -33, -84, -57]}, "second": {"300 K": [-52, -62, -65, -18], "600 K": [-58, -66, -91, -37], "900 K": [-57, -63, -100, -58]}, "third": {"300 K": [101, 78, -75, -25], "600 K": [95, 84, -62, -51], "900 K": [66, 60, -23, -75]}}, "conductivity_over_relaxation_time_1e18_per_ohm_m_s": {"300 K": [5.1, 5.3, 13, 85], "600 K": [9.2, 9.3, 14, 84], "900 K": [15, 15, 18, 82]}, "conductivity_over_relaxation_time_by_axis_1e18_per_ohm_m_s": {"best conducting": {"300 K": [7.7, 7.9, 18, 120], "600 K": [13, 14, 20, 120], "900 K": [21, 21, 25, 120]}, "second": {"300 K": [6.5, 7.0, 18, 120], "600 K": [12, 12, 20, 110], "900 K": [19, 20, 25, 110]}, "third": {"300 K": [1.0, 0.93, 1.6, 20], "600 K": [2.2, 2.1, 2.2, 20], "900 K": [3.8, 3.7, 3.7, 20]}}, "undoped_seebeck_coefficient_microvolt_per_K": {"300 K": -20, "600 K": -27, "900 K": -31}, "undoped_seebeck_coefficient_with_scattering_by_density_of_states_microvolt_per_K": {"300 K": -73, "600 K": -68, "900 K": -66}, "undoped_seebeck_coefficient_by_axis_microvolt_per_K": {"best conducting": {"300 K": -9, "600 K": -20, "900 K": -25}, "second": {"300 K": -51, "600 K": -57, "900 K": -56}, "third": {"300 K": 103, "600 K": 97, "900 K": 67}}, "undoped_conductivity_over_relaxation_time_1e18_per_ohm_m_s": {"300 K": 5.1, "600 K": 9.2, "900 K": 15}, "undoped_conductivity_over_relaxation_time_by_axis_1e18_per_ohm_m_s": {"best conducting": {"300 K": 7.7, "600 K": 13, "900 K": 21}, "second": {"300 K": 6.5, "600 K": 12, "900 K": 19}, "third": {"300 K": 1.0, "600 K": 2.2, "900 K": 3.8}}, "undoped_carriers_of_each_sign_per_cm3": {"300 K": 2.4e+19, "600 K": 4.8e+19, "900 K": 8.4e+19}, "fermi_level_above_the_conduction_band_bottom_eV": {"300 K": [0.05, 0.06, 0.16, 0.56], "600 K": [0.07, 0.08, 0.15, 0.55], "900 K": [0.09, 0.09, 0.15, 0.53]}, "conductivity_mass_in_electron_masses": {"300 K": [0.2, 0.2, 0.23, 0.33], "600 K": [0.22, 0.22, 0.24, 0.33], "900 K": [0.25, 0.25, 0.25, 0.34]}, "seebeck_mass_in_electron_masses": {"300 K": [0.41, 0.41, 0.5, 0.61], "600 K": [0.48, 0.48, 0.53, 0.64], "900 K": [0.54, 0.54, 0.56, 0.67]}, "highest_power_factor_over_relaxation_time_1e10_W_per_m_K2_s": {"300 K": 5.9, "600 K": 18, "900 K": 32}, "doping_at_that_power_factor_per_cm3": {"300 K": 2e+20, "600 K": 3e+20, "900 K": 4e+20}, "seebeck_coefficient_at_that_power_factor_microvolt_per_K": {"300 K": -56, "600 K": -80, "900 K": -87}, "with_a_coefficient_of_at_least_100_microvolt_per_K": {"highest_power_factor_over_relaxation_time_1e10_W_per_m_K2_s": {"900 K": 29}, "doping_at_that_power_factor_per_cm3": {"900 K": 3e+20}, "seebeck_coefficient_at_that_power_factor_microvolt_per_K": {"900 K": -100}}, "overlap_of_these_bands_eV": 0.09}, "ground_state": {"method": "r²SCAN+rVV10", "program": "dft", "energy_above_hull_meV_per_atom": 25, "magnetic_order": "none"}, "notes_on_the_results": {"notes": ["The bands are r²SCAN's, corrected by a fit to HSE06's own levels at 64 k-points. Near the edges the fit misses a point that is left out of it by about 8 meV, on average.", "The bands have an overlap of 0.09 eV, against an overlap of 0.24 eV in r²SCAN with spin–orbit coupling. A narrow gap or an overlap can change much with the method, and these results with it.", "Within 0.3 eV of their bottom, the conduction bands have minima at a point near k = (0.97, 0.29, 0.02) (2 valleys, in one spin–orbit branch) and at a point near k = (0.97, 0.29, 0.02) (2 valleys, in one spin–orbit branch, 0.14 eV higher). Here k is in the reciprocal axes of the conventional cell. Valleys with a barrier of under 15 meV between them count as one. Where the coupling parts the spins, a valley that is named for a point may lie beside it.", "If the real crystal has a gap, even HSE06 may leave it too narrow or closed, since the structure was relaxed without one, which can move the bonds that set it.", "The undoped crystal's own electrons and holes change the coefficient by 10 μV/K or more up to 10¹⁹ per cm³ at 300 K, up to 10²⁰ at 600 K and up to 10²⁰ at 900 K, and the second set's often at heavier doping and lower temperature too. Those values hang on the overlap, and on giving electrons and holes the same relaxation time.", "The undoped values hang on the overlap, and the coefficient above all on the assumption that electrons and holes have the same relaxation time.", "The highest power factor is sought among the dopings of 10¹⁷ to 10²¹ per cm³ that give the coefficient the carriers' own sign, and leave the Fermi level within 0.5 eV of the overlap. At 300, 600 and 900 K its coefficient is under 100 μV/K in size, so the carriers' own conduction of heat would leave a poor thermoelectric.", "The remaining notes are on the crystal's structure and ground state.", "The ground state's bands, in r²SCAN+rVV10, touch or overlap only slightly, and that functional can close a real gap."]}, "run_times": {"this_property": ["r²SCAN single point (4 atoms, 98 k-points): 7 s on 4 vCPUs (AMD EPYC).", "r²SCAN single point (4 atoms, 2,400 k-points): 18 s on 16 vCPUs (AMD EPYC).", "r²SCAN single point with band energies, 2 runs (4 atoms, 480 k-points): 10 s (bands at 614 k-points) and 16 s (bands at 2,054 k-points) on 16 vCPUs (AMD EPYC).", "r²SCAN single point with band energies, 2 runs (4 atoms, 480 k-points): 13 s (bands at 26 k-points) and 13 s (bands at 11 k-points) on 4 vCPUs (AMD EPYC).", "r²SCAN+SOC single point with band energies, 7 runs (4 atoms, 576 k-points): from 17 s (bands at 25 k-points) to 25 s (bands at 125 k-points) on 16 vCPUs (AMD EPYC), summing to 2.6 min.", "Gaussian-process model of a hybrid's correction to the bands, 3 runs: 2 s each on 4 vCPUs (AMD EPYC), summing to 6 s.", "HSE06+SOC single point with band energies, 2 runs (4 atoms, 81 k-points, light settings): 53 s (bands at 22 k-points) and 67 s (bands at 17 k-points) on 16 vCPUs (AMD EPYC).", "BoltzTraP2, band interpolation and Boltzmann transport (4 atoms, 6 bands, 642 irreducible k-points): 12 s on 4 vCPUs (AMD EPYC).", "BoltzTraP2, band interpolation and search for valleys (4 atoms, 6 bands, 642 irreducible k-points): 10 s on 4 vCPUs (AMD EPYC).", "Together these used 89 vCPU-minutes."]}}